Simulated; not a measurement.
{"formula": "Rb2WF7", "space_group": "C2/c", "property": "Bader charges", "method": {"name": "r²SCAN+U (U = 3 eV on W), with Bader's analysis of the density", "program": "our DFT code", "known_error": "In our tests on over 100 crystals, our DFT code's and VASP's mean charges of an element differed by 0.01 e in the median, and by about 0.3 e at most, in perchlorates, where our DFT code's match a calculation with all the electrons."}, "notes": ["A Bader charge is not an oxidation state: in a salt it's usually smaller, and in an alloy it also counts how the atoms share the space.", "Our own script averages the atoms' charges, and gives any maximum of the density on a bond between two like atoms of a non-metal or metalloid to those atoms.", "The values leave out spin–orbit coupling.", "The remaining notes are on the crystal's structure and ground state.", "The gap in r²SCAN+U may be too narrow, but a U on Mo or W can also open a gap in a crystal that is really a metal.", "The magnetic orders were compared without spin–orbit coupling, which is strong on W, and can change which is lowest.", "r²SCAN+U can choose the wrong magnetic order, or give one to a crystal that really has none.", "A U can give moments to a compound with one d electron that really has none, as it does the metal SrVO₃, and VO₂, whose ions really pair."], "caution": "The crystal's structure or ground state is in some doubt; see the notes after the results.", "values": {"mean_charges_e": {"Rb": 0.93, "W": 3.17, "F": -0.72}, "mean_basin_volumes_Å3": {"Rb": 26.6, "W": 9.1, "F": 15.3}}, "structure": {"cell": {"a": 13.977, "b": 6.606, "c": 10.189, "beta": 133.74}, "sites": [["Rb", "8f", 0.1568, 0.1717, 0.2395], ["W", "4e", 0, 0.7037, 0.25], ["F", "4e", 0, 0.401, 0.25], ["F", "8f", 0.0809, 0.0513, 0.9091], ["F", "8f", 0.1002, 0.3003, 0.6821], ["F", "8f", 0.1556, 0.3823, 0.99]], "relaxed_in": "r²SCAN+U (U = 3 eV on W)", "starting_structure": "a calculated one from the Alexandria database"}, "ground_state": {"method": "r²SCAN+U", "program": "our DFT code", "energy_above_hull_meV_per_atom": 18, "magnetic_order": "ferromagnetic", "kind_of_order_is_decided_in_this_method": false}, "notes_on_the_results": {"notes": ["The remaining notes are on the crystal's structure and ground state.", "The crystal lies 18 meV per atom above another structure of this formula, one built by analogy with a form of Rb₂TaF₇, in space group Pmmn.", "The magnetic order is undecided, since the lowest states are too close to rank with confidence.", "The gap depends on the order: in r²SCAN+U and on the same k-points, another state, with opposed spins and no net moment, has a gap that is 0.05 eV wider."]}, "run_times": {"this_property": ["Our DFT code, r²SCAN+U single point with Bader charges (20 atoms, 108 k-points, spin-polarised): 44 s on 16 vCPUs (Intel Xeon)."]}}